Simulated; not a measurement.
{"formula": "InSb", "space_group": "F-43m", "property": "a first look at the mean thermal expansion and, from orthorhombic up, each axis's", "method": {"name": "quasi-harmonic phonons in a learned potential, starting from the crystal as relaxed in r²SCAN+rVV10", "program": "the learned potential PET-OMAD", "settings": {"potential": "PET-OMAD"}, "run_in": "PET-OMAD", "by_quantity": ["bulk modulus: PET-OMAD, Reuss's bound at 300 K, on a structure that the potential relaxed and DFT didn't", "Grüneisen parameter, linear thermal expansion: PET-OMAD, quasi-harmonic to first order, on a structure that the potential relaxed and DFT didn't, at 300 K", "heat capacity: PET-OMAD, quasi-harmonic to first order, at constant pressure, on a structure that the potential relaxed and DFT didn't, at 300 K", "mean linear thermal expansion: PET-OMAD, quasi-harmonic to first order, on a structure that the potential relaxed and DFT didn't"], "in_general": "The potential, not DFT, relaxes the crystal, whose phonons are calculated with it pulled and pushed. Grüneisen's relation gives the expansion, at the volume of 0 K. A potential's phonons can change erratically with strain. Which axis expands most is often wrong. The potential gives the forces and stresses. Our own scripts relax the crystal and take its compliance and force constants by finite differences, phonopy interpolates those, and the scripts sum over the modes.", "caveats": ["This first-order formula was chosen here over the full quasi-harmonic one because it matched measured expansions better, and this crystal may have been among those compared."]}, "structure": {"cell": {"a": 6.522}, "sites": [["In", "4a", 0, 0, 0], ["Sb", "4c", 0.25, 0.25, 0.25]], "relaxed_in": "r²SCAN+rVV10", "starting_structure": "a measured one from the Crystallography Open Database"}, "values": {"mean_linear_thermal_expansion_at_300_K_by_a_learned_potential_in_10⁻⁶/K": 7.1, "mean_linear_thermal_expansion_from_300_to_1000_K_by_a_learned_potential_in_10⁻⁶/K": 7.4, "mean_Grüneisen_parameter_at_300_K_by_a_learned_potential": 0.73, "thermal_pressure_coefficient_at_300_K_by_a_learned_potential_in_MPa/K": 0.85, "Reuss_bulk_modulus_at_300_K_by_a_learned_potential_in_GPa": "39.1 (and 40.3 at 0 K without vibrations)", "heat_capacity_at_constant_pressure_at_300_K_by_a_learned_potential_in_J/(K·mol_of_atoms)": 24.3, "thermal_expansion_along_a_at_300_K_by_a_learned_potential_in_10⁻⁶/K": 7.1, "thermal_expansion_along_b_at_300_K_by_a_learned_potential_in_10⁻⁶/K": 7.1, "thermal_expansion_along_c_at_300_K_by_a_learned_potential_in_10⁻⁶/K": 7.1}, "notes_on_the_results": {"notes": ["Thermal expansion, quasi-harmonic to first order, in the learned potential PET-OMAD, which learned PBEsol. The potential itself relaxed the crystal, to 34.60 Å³ per atom, and every value here is for that structure, which DFT didn't relax. The phonons are on a dense mesh, with the crystal pulled and pushed a little. It leaves out electrons, spins, defects, melting and other changes of phase, and any anharmonicity beyond the modes' shift with strain.", "At 300 K the mean linear coefficient is 7.1 × 10⁻⁶/K. The mean coefficient is 4.4 at 100 K, 6.6 at 200 K, 7.3 at 400 K, 7.4 at 500 K, 7.5 at 700 K, 7.5 at 1000 K and 7.5 at 1300 K, and averages 7.4 from 300 to 1000 K. The modes and the stiffness are kept as at 0 K, so a real crystal's coefficient usually rises further when hot.", "At 300 K the coefficient is the mean Grüneisen parameter, 0.73, times the heat capacity, 1.16 J/(K cm³), over three times the bulk modulus, 39.8 GPa by Reuss's bound, all at the volume that zero-point motion gives at 0 K. The first two multiply to the thermal pressure coefficient, by which the pressure rises at fixed volume: 0.85 MPa/K.", "The lowest third of the modes, at 43 cm⁻¹ on average and with 55% of their kinetic energy on In, have a Grüneisen parameter of −0.67, and add −2.2 × 10⁻⁶/K to the mean coefficient. For the middle third (129 cm⁻¹, 50% on In) those are 1.35 and 4.4, and for the highest (173 cm⁻¹, 55% on Sb) 1.59 and 5.0.", "Modes with a negative Grüneisen parameter, which stiffen as the crystal swells, take 2.3 × 10⁻⁶/K from the mean coefficient, which is 25% of what the rest adds. They lie at 43 cm⁻¹ on average, with 56% of their kinetic energy on In.", "Zero-point motion changes the static crystal's volume by +0.31%, and warming to 300 K by a further +0.42%. That takes the bulk modulus from the static crystal's 40.3 GPa to 39.1. The heat capacity at 300 K is 24.2 J/(K·mol of atoms) at constant volume, and 24.3 at constant pressure."]}, "run_times": {"this_calculation": ["The learned potential PET-OMAD, relaxation (2 atoms): 8 s on 4 vCPUs (AMD EPYC).", "The learned potential PET-OMAD, relaxation, and quasi-harmonic phonons in supercells (2-atom unit cell): 30 s on 4 vCPUs (AMD EPYC).", "Together these used 2.5 vCPU-minutes."]}}